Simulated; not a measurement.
{"formula": "CaMgSi", "space_group": "P2_1/m", "property": "relaxed structure and formation energy", "method": {"name": "r²SCAN", "program": "dft", "known_error": "On alloys and other crystals with few anions or none in our tests, it missed measured formation enthalpies by 0.05 eV per atom and volumes by 1.5% on average. Its competing phases and elements may have used any of our builds. Put on one zero, their energies agreed within 0.13 meV per atom in nine of ten, but about one magnetic run in fifty ended in another state."}, "notes": ["A learned potential took the relaxation's first steps, and DFT finished it. No distortion of lower symmetry was looked for, except any that an order of spins or orbitals brings, so the crystal may be unstable against one.", "The hull is built from a list of measured and predicted phases of these elements, in the same method. Most of those were relaxed by a learned potential and then loosely by DFT, which in a few left the potential's cell as it was.", "A label such as Ca1 counts that element's sites, in the structure's order.", "The formation energy is relative to fcc Ca, hcp Mg and diamond Si."], "caution": "Some of these results are doubtful; see the notes after them.", "values": {"formation_energy_eV_per_atom": -0.495, "energy_above_hull_meV_per_atom": 8, "cohesive_energy_eV_per_atom": 3.32, "band_gap_eV": 0.28, "gap_is_direct": true, "least_direct_gap_eV": 0.28, "density_g_per_cm3": 2.25, "volume_Å3_per_atom": 22.79, "magnetic_order": "none", "dimensions_of_bonding": 3, "is_polar": false, "nearest_neighbours_Å": {"Mg–Si": 2.74, "Ca–Si": 3.05}, "neighbours": {"Ca1": "5 Si (1 at 3.05, 2 at 3.10 and 2 at 3.17 Å), 7 Mg at 3.24 to 3.53 Å and 2 Ca at 3.72 and 3.73 Å", "Ca2": "5 Si (3 at 3.12 and 2 at 3.13 Å), 5 Mg (2 at 3.32, 1 at 3.42 and 2 at 3.44 Å) and 5 Ca (1 at 3.72, 3 at 3.81 and 1 at 3.90 Å)", "Ca3": "5 Si (2 at 3.08, 1 at 3.10 and 2 at 3.27 Å), 6 Mg at 3.31 to 3.72 Å and 4 Ca (1 at 3.73, 2 at 3.79 and 1 at 3.81 Å)", "Mg1": "4 Si (1 at 2.77, 1 at 2.78 and 2 at 2.84 Å), 3 Mg (1 at 3.05 and 2 at 3.22 Å) and 5 Ca (2 at 3.31, 2 at 3.40 and 1 at 3.50 Å)", "Mg2": "4 Si (2 at 2.74 and 2 at 2.81 Å), 6 Ca at 3.24 to 3.44 Å and 2 Mg at 3.27 Å", "Mg3": "4 Si (1 at 2.78, 2 at 2.82 and 1 at 2.84 Å), 1 Mg at 3.05 Å and 7 Ca at 3.32 to 3.72 Å", "Si1": "5 Mg (1 at 2.78, 2 at 2.82 and 2 at 2.84 Å) and 4 Ca (1 at 3.05, 1 at 3.10 and 2 at 3.27 Å)", "Si2": "3 Mg (1 at 2.77, 1 at 2.78 and 1 at 2.81 Å) and 6 Ca (2 at 3.08, 2 at 3.10 and 2 at 3.12 Å)", "Si3": "4 Mg (2 at 2.74, 1 at 2.81 and 1 at 2.84 Å) and 5 Ca (1 at 3.12, 2 at 3.13 and 2 at 3.17 Å)"}, "lowest_mixture_of_other_formulas": [{"formula": "Ca3Mg4Si4", "space_group": "Immm", "share_of_atoms": 0.611, "formation_energy_eV_per_atom": -0.426, "structure_is_from": "Alexandria"}, {"formula": "Ca11Mg2Si10", "space_group": "C2/m", "share_of_atoms": 0.256, "formation_energy_eV_per_atom": -0.569, "structure_is_by_analogy": true}, {"formula": "CaMg2", "space_group": "P6_3/mmc", "share_of_atoms": 0.133, "formation_energy_eV_per_atom": -0.131, "structure_is_from": "the Materials Project"}], "energy_above_that_mixture_meV_per_atom": -72}, "measured": ["Measured on CaMgSi (Pnma): band gap 0.26 eV (photoemission).", "Measured on CaMgSi (Pnma): volume 22.68 Å³/atom (100 K, diffraction).", "Measured on CaMgSi (Pnma): volume 22.93 Å³/atom (296 K, diffraction)."], "structure": {"cell": {"a": 7.334, "b": 4.431, "c": 12.625, "beta": 90.17}, "sites": [["Ca", "2e", 0.0074, 0.25, 0.2959], ["Ca", "2e", 0.5207, 0.25, 0.3779], ["Ca", "2e", 0.6494, 0.25, 0.0859], ["Mg", "2e", 0.0147, 0.25, 0.908], ["Mg", "2e", 0.1488, 0.25, 0.5405], ["Mg", "2e", 0.6497, 0.25, 0.7909], ["Si", "2e", 0.2268, 0.25, 0.0906], ["Si", "2e", 0.2773, 0.25, 0.7505], ["Si", "2e", 0.7709, 0.25, 0.5778]], "relaxed_in": "r²SCAN", "before_relaxation": {"source": "a calculated one from the Alexandria database", "space_group": "P2_1/m", "cell": {"a": 7.341, "b": 4.442, "c": 12.65, "beta": 90.14}, "sites": [["Ca", "2e", 0.0094, 0.25, 0.295], ["Ca", "2e", 0.5216, 0.25, 0.3778], ["Ca", "2e", 0.6499, 0.25, 0.0857], ["Mg", "2e", 0.0137, 0.25, 0.9078], ["Mg", "2e", 0.1494, 0.25, 0.5401], ["Mg", "2e", 0.6484, 0.25, 0.7916], ["Si", "2e", 0.2287, 0.25, 0.0894], ["Si", "2e", 0.2761, 0.25, 0.7499], ["Si", "2e", 0.7698, 0.25, 0.5789]]}}, "notes_on_the_results": {"notes": ["With a gap as narrow as this crystal's, r²SCAN can put the wrong valley lowest, as it does in Ge.", "The crystal lies 8 meV per atom above another structure of this formula, a measured one (COD 4000954) in space group Pnma. That structure has a formation energy of −0.503 eV per atom and 22.8 Å³ per atom, and is listed with 12 atoms in its primitive cell. On its own mesh of k-points, that structure's gap is 0.1 eV in r²SCAN (a full calculation, which looks between those k-points, may find it up to 1 eV narrower, or closed).", "No moments survive from a start with parallel spins.", "The band gap is direct, at Γ.", "In r²SCAN, a gap as narrow as this crystal's is often half the real one, or less."]}, "run_times": {"relaxation_and_ground_state": ["The learned potential PET-MAD, first guess at the structure, which DFT may not use (18 atoms): 16 s on 4 vCPUs (AMD EPYC).", "r²SCAN single point, 3 runs (18 atoms, 30 k-points): from 10 s (light settings) to 23 s (spin-polarised) on 4 vCPUs (AMD EPYC), summing to 46 s.", "r²SCAN single point (18 atoms, 100 k-points): 7 s on 16 vCPUs (AMD EPYC).", "r²SCAN relaxation (18 atoms, 48 k-points, 4 steps): 10 s on 16 vCPUs (AMD EPYC).", "r²SCAN single point with band energies (18 atoms, 60 k-points, bands at 116 k-points): 16 s on 16 vCPUs (AMD EPYC).", "r²SCAN single point with band energies, 2 runs (18 atoms, 60 k-points, bands at 5 k-points): 14 to 15 s each on 4 vCPUs (AMD EPYC).", "Together these used 15 vCPU-minutes."]}}